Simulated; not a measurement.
{"formula": "Fe2PtO6", "space_group": "Pnnm", "property": "orbital make-up of the electronic states", "method": {"name": "r²SCAN+U (U = 2.5 eV on Fe), with Löwdin's projections of the states", "program": "our DFT code", "known_error": "In our tests on eleven compounds of Cr to Ni, VASP's U, which acts on other orbitals than our DFT code's, gave the d states 1 to 9 points more of the valence edge, in one made the lowest empty state another band's, and moved the d states' centre up by up to 0.4 eV and the anion's p down by up to 0.6 in the five where those were compared, while another choice of orbitals often changes a share by 10 to 60% of itself."}, "notes": ["Our DFT code projects the states on free atoms' orbitals, made orthogonal by Löwdin's method, and our own script averages over energy, so counts and shares are approximate.", "A shell's centre is the mean energy of the middle 80% of its filled states, over all its element's atoms, and its marks are the means around their 10% and 90% points. Its count includes its share of the bonds, so a formally empty shell has one too.", "What a shell has below the lowest energy that is counted, as in the 2s bands of N, O and F, is left out, so its count can be short.", "Energies are from the Fermi level, and states are counted down to −12 eV. A shell may have gaps between its marks, so its centre is a mean and needn't be a level. Weight in a distant band can pull a mark far out, and the centre too.", "The U lowers the filled states of the shell that it acts on and raises the empty ones, so these figures depend on its size.", "Densities of states are of both spins, and are converged to about 5%, except beside narrow peaks and in dips. Those at the Fermi level are averaged over about 0.1 eV, so beside a steep edge they take in its tail.", "The rest of the states lies in shells that aren't named, such as most elements' outer s, or in no orbital, as between the atoms. Most metals' empty p shells aren't projected on, so their neighbours' counts and shares take in part of that weight.", "These states are calculated without spin–orbit coupling, which would split Pt 5d.", "The remaining notes are on the crystal's structure and ground state.", "r²SCAN+U can choose the wrong magnetic order, or give one to a crystal that really has none."], "caution": "The crystal's structure or ground state is in some doubt; see the notes after the results.", "structure": {"cell": {"a": 4.49, "b": 5.178, "c": 8.356}, "sites": [["Fe", "4e", 0, 0, 0.1894], ["Pt", "2c", 0, 0.5, 0], ["O", "4g", 0.2014, 0.1634, 0], ["O", "8h", 0.2432, 0.6695, 0.166]], "relaxed_in": "r²SCAN+U (U = 2.5 eV on Fe)", "starting_structure": "a calculated one from the Alexandria database"}, "values": {"filled_shells": {"Fe 3d": {"electrons_per_atom": 5.6, "centre_eV": -5.86, "lower_mark_eV": -7.5, "upper_mark_eV": -1.9}, "Pt 5d": {"electrons_per_atom": 7.3, "centre_eV": -4.53, "lower_mark_eV": -7.4, "upper_mark_eV": -0.7}, "O 2p": {"electrons_per_atom": 4.9, "centre_eV": -3.46, "lower_mark_eV": -6.9, "upper_mark_eV": -0.9}}, "states_at_the_fermi_level_per_eV_per_atom": 0.32, "mean_states_per_eV_per_atom_in_ranges_from_the_fermi_level": {"−1.5 to 0 eV": 0.63, "−0.3 to 0 eV": 0.52, "0 to 0.3 eV": 0.69, "0 to 1.5 eV": 0.15}, "shares_at_the_fermi_level_percent": {"O 2p": 65, "Pt 5d": 23, "Fe 3d": 10, "the rest": 2}, "states_at_the_fermi_level_per_eV_per_atom_of_its_element": {"Fe 3d": 0.14, "Pt 5d": 0.68, "O 2p": 0.32}}, "ground_state": {"method": "r²SCAN+U", "program": "our DFT code", "energy_above_hull_meV_per_atom": 120, "magnetic_order": "antiferromagnetic"}, "notes_on_the_results": {"notes": ["Within 1.5 eV of the Fermi level the density of states, per eV and atom and averaged over about 0.1 eV, is highest (1.04) at −1.10 eV. It stays above half of that from −2.63 to −0.93 eV, which reaches beyond those 1.5 eV. Within 1.5 eV of the Fermi level it is lowest (0.000) at +1.15 eV.", "The remaining notes are on the crystal's structure and ground state.", "The electrons with a U may settle in several states, and this is the lowest that a search found in this cell.", "The crystal comes out as a metal with its U, which suits insulators: a U favours moments, and an order of charges or orbitals that would open a gap can be missed."]}, "run_times": {"this_property": ["Our DFT code, r²SCAN+U single point with density of states (18 atoms, 280 k-points, 1,560-point k-mesh for the density of states, spin-polarised): 2.7 min on 16 vCPUs (AMD EPYC)."]}}